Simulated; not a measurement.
{"formula": "SnTe", "space_group": "Fm-3m", "property": "the optical frequencies, with the atoms that move in each", "method": {"name": "lattice dynamics at Γ, starting from the crystal as relaxed in OFR2", "program": "VASP 6.6.1", "run_in": "OFR2", "as_run": ["VASP calculated the vibrations at Γ from displacements in OFR2, for the relaxed crystal."], "by_quantity": ["highest phonon at Γ without LO–TO splitting: OFR2; negative for an imaginary frequency, though too near zero to be told from a real one"], "in_general": "The harmonic frequencies at the zone centre of the primitive cell are calculated in the ground state's own method and magnetic order, for a metal or an insulator. They leave out the longitudinal shift, anharmonicity and the rest of the zone, so they can't show that a crystal is stable. Against 15 or more crystals' measurements, r²SCAN's and HSE06's highest frequency was typically 2 or 3% off, more if soft. Our DFT code gives the force constants, or VASP the forces on displaced atoms, from which our own scripts take them. The scripts impose the crystal's symmetry and the acoustic sum rule, and find the modes."}, "notes": ["VASP calculated the vibrations at Γ from displacements in OFR2, for the relaxed crystal."], "caution": "Some of these results are doubtful; see the notes after them.", "values": {"lowest_optical_vibration_at_Γ_in_cm⁻¹": -16, "highest_vibration_at_Γ_without_the_longitudinal_shift_in_cm⁻¹": -16}, "structure": {"cell": {"a": 6.292}, "sites": [["Sn", "4a", 0, 0, 0], ["Te", "4b", 0.5, 0.5, 0.5]], "relaxed_in": "OFR2", "starting_structure": "a measured one from the Crystallography Open Database"}, "notes_on_the_results": {"notes": ["Optical vibrations at Γ in cm⁻¹: 16i (×3). Its kinetic energy is 52% Sn and 48% Te.", "The lowest frequency is too near zero to tell whether the crystal would distort, since for such a vibration a real one under 20 cm⁻¹ can't be told from an imaginary one.", "With an imaginary vibration, no element's frequency in step with its copies is given, nor the root mean square of all."], "on_the_method": {"caveats": ["The lowest frequency is too near zero to tell whether the crystal would distort, since for such a vibration a real one under 20 cm⁻¹ can't be told from an imaginary one."]}}, "run_times": {"this_calculation": ["VASP, OFR2 forces in one displaced cell for Γ phonons, 2 runs (2 atoms, 15×15×15 k-mesh): 83 s to 1.8 min each on 16 vCPUs (AMD EPYC)."]}}